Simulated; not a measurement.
{"material": "GaN with Y on 33.3% of the cation sites, as a (0001) film at -3% biaxial strain", "series": ["GaN with 16 X on cation sites, in a cell of 48 formula units, as a film at -3% strain: the element X changes", "GaN with n Y on cation sites, in a cell of 48 formula units, as a film at -3% strain: the number n changes", "GaN with 16 Y on cation sites, in a cell of 48 formula units, as a film: the strain changes"], "method": "Plane-wave PAW DFT in our DFT code, with static nuclei, in a neutral periodic cell of 48 formula units, Ga32Y16N48. Structures were searched with the learned potential PET-MAD, which also proposed the steps, and relaxed on r²SCAN+rVV10's forces at the k-point (¼, ¼, ¼). Values in r²SCAN, PBEsol and LDA are each relaxed again in that functional, on its own lattice, and HSE06's are single points on the r²SCAN+rVV10 structures. Energies, gaps and charges are taken on four k-points that include Γ, after a search for lower electronic states, which also tries spin in the main method, and in the others if the gap is narrow. A gap is between the last filled and the first empty level there, a defect's included. The smooth cutoff is centred at 570 eV, or 510 eV in HSE06. The film is a bulk cell with no surfaces, whose plane is held at this strain from the same composition's stress-free wurtzite phase (positive is tensile). Its height is free. The cations are in one fixed quasi-random arrangement. Coordinations are Hoppe's effective ones, with their weighted bond lengths. The layered structure is the wurtzite's own cell, relaxed with each column's mean buckling held at zero, so it needn't be a minimum. Two cells' levels are lined up by the mean electrostatic potential at their N atoms. There is no vibrational, surface or interface energy.", "known_errors": ["The checks against measurements give mean differences, for r²SCAN+rVV10 unless another method is named. Our marks were set beforehand. A value's is in brackets, and changes between compositions or stresses have to be within 50% of their size, with 80% going the right way.", "The lattice constant a, against AlScN and GaScN films: 0.8% off on 13 values (mark 1%); the changes are 31% off; 9 of 9 go the right way. This met our marks.", "The ratio c/a, against AlScN, AlBN, GaScN and ZnMgO films: 0.9% off on 20 values (mark 1.5%); the changes are 33% off; 12 of 12 go the right way. This met our marks.", "The HSE06 gap, against AlScN, AlBN, AlYN and ZnMgO films: 12% off on 13 values (mark 10%); the changes are 39% off; 7 of 8 go the right way. This missed our marks.", "The dopant's share past which rock salt is lower than wurtzite, against where it first appears in films: 33% off on 4 values (mark 25%). This missed our marks. It's 49% against 35 to 40% in AlScN, 37% against 58% in ZnMgO, and 19% against 30% in AlCrN.", "Other dopants weren't checked, nor the effects of vacancies or strain.", "VASP's r²SCAN+rVV10 differs by 1% on 7 energies (of 339 meV per formula unit on average).", "In undoped crystals, on 33 energies (of 350 meV per formula unit on average), the differences from the RPA are 3% for r²SCAN+rVV10, 5% for r²SCAN, 9% for PBEsol, 6% for LDA and 4% for HSE06.", "A doped cell's stress-free phases are searched twice, the second time harder. So a lower form may remain.", "Another quasi-random arrangement of the dopants changed 36 energies between phases by 5% on average, and 27 meV per formula unit at most."], "energy_over_the_wurtzite_phase_meV_per_formula_unit": {"layered hexagonal (held flat)": {"r²SCAN+rVV10": 418.4, "r²SCAN": 398.5, "PBEsol": 395.4, "LDA": 419.7, "HSE06": 402.2, "methods_agree_on_the_sign": "yes"}}, "lowest_of_these": {"r²SCAN+rVV10": "wurtzite", "r²SCAN": "wurtzite", "PBEsol": "wurtzite", "LDA": "wurtzite", "HSE06": "wurtzite"}, "changes": {"from": "GaN with Y on 33.3% of the cation sites, as a (0001) film at 0% biaxial strain", "the layered hexagonal (held flat) phase's energy over the wurtzite phase's, in meV per formula unit": {"r²SCAN+rVV10": 90.2, "r²SCAN": 75.0, "PBEsol": 88.8, "LDA": 97.2, "HSE06": 75.4, "methods_agree_on_the_sign": "yes"}, "the wurtzite phase's gap, in eV": {"r²SCAN+rVV10": 0.03, "r²SCAN": 0.04, "PBEsol": 0.04, "LDA": 0.02, "HSE06": 0.05, "methods_agree_on_the_sign": "too close to tell"}, "the wurtzite phase's last filled and first empty levels, in eV": {"HSE06": [0.04, 0.09]}}, "phases": {"wurtzite": {"search": "PET-MAD relaxed 17 starts, of which 17 kept this phase, and r²SCAN+rVV10 refined 1.", "r²SCAN+rVV10": {"a_A": 3.296, "c_A": 5.469, "c_over_a": 1.659, "mean_u": 0.3755, "least_and_most_buckling_of_a_column_A": [0.43, 0.85], "volume_per_cation_site_A3": 25.72, "by_element": {"Ga": {"coordination": 4.0, "bond_A": 1.954, "bader_charge_e": 1.62}, "Y": {"coordination": 4.0, "bond_A": 2.214, "bader_charge_e": 1.96}, "N": {"coordination": 3.6, "bond_A": 2.0, "bader_charge_e": -1.73}}, "mean_stress_in_the_plane_GPa": -7.1}, "r²SCAN": {"a_A": 3.303, "c_A": 5.482}, "PBEsol": {"a_A": 3.295, "c_A": 5.467}, "LDA": {"a_A": 3.266, "c_A": 5.42}, "gap_eV": {"r²SCAN+rVV10": 2.29, "r²SCAN": 2.31, "PBEsol": 1.89, "LDA": 2.02, "HSE06": 3.11}}, "layered hexagonal (held flat)": {"r²SCAN+rVV10": {"a_A": 3.296, "c_A": 5.894, "c_over_a": 1.788, "mean_u": 0.5, "least_and_most_buckling_of_a_column_A": [0.0, 0.0], "volume_per_cation_site_A3": 27.72, "by_element": {"Ga": {"coordination": 3.2, "bond_A": 1.873, "bader_charge_e": 1.57}, "Y": {"coordination": 4.1, "bond_A": 2.227, "bader_charge_e": 2.0}, "N": {"coordination": 2.8, "bond_A": 1.921, "bader_charge_e": -1.72}}, "mean_stress_in_the_plane_GPa": -9.4}, "r²SCAN": {"a_A": 3.303, "c_A": 5.955}, "PBEsol": {"a_A": 3.295, "c_A": 5.886}, "LDA": {"a_A": 3.266, "c_A": 5.815}, "gap_eV": {"r²SCAN+rVV10": 1.6, "r²SCAN": 1.62, "PBEsol": 1.24, "LDA": 1.34, "HSE06": 2.32}, "last_filled_and_first_empty_levels'_shifts_from_the_wurtzite_phase_eV": {"HSE06": [0.35, -0.43]}}}, "r²SCAN+rVV10_structure_of_the_wurtzite_phase": {"cell_A": [[9.887, 0.0, 0.0], [0.0, 11.416, 0.0], [0.0, 0.0, 10.938]], "fractional_positions": {"Ga": "0.9985 0.0133 0.9904; 0.1684 0.2417 0.9977; 0.9987 0.1575 0.2426; 0.9953 0.0115 0.5013; 0.1516 0.2567 0.5021; 0.9934 0.1705 0.7471; 0.1644 0.4137 0.7499; 0.9927 0.6695 0.2672; 0.1596 0.9288 0.2639; 0.9913 0.4967 0.5163; 0.9923 0.6686 0.7441; 0.1570 0.9177 0.7467; 0.3345 0.1713 0.2609; 0.5080 0.4087 0.2547; 0.5175 0.2515 0.4910; 0.3281 0.4942 0.0113; 0.4947 0.7468 0.9924; 0.5189 0.9231 0.2584; 0.5156 0.7491 0.5039; 0.5069 0.9105 0.7376; 0.8285 0.2450 0.9866; 0.6772 0.1592 0.2614; 0.6823 0.9953 0.4988; 0.8355 0.2484 0.5047; 0.6739 0.1613 0.7360; 0.8318 0.4133 0.7436; 0.6501 0.5010 0.9942; 0.8463 0.9202 0.2563; 0.6838 0.5024 0.5055; 0.8334 0.7525 0.5099; 0.6702 0.6692 0.7370; 0.8405 0.9230 0.7414", "Y": "0.1541 0.4038 0.2504; 0.9888 0.4873 0.9819; 0.1250 0.7612 0.0252; 0.1634 0.7546 0.4881; 0.3322 0.9890 0.0173; 0.5067 0.2564 0.0163; 0.3492 0.0084 0.4797; 0.3274 0.1595 0.7437; 0.5147 0.4134 0.7508; 0.3474 0.6706 0.2293; 0.3432 0.4909 0.4948; 0.3319 0.6743 0.7715; 0.6692 0.0003 0.9977; 0.8214 0.4097 0.2556; 0.8087 0.7515 0.9847; 0.6758 0.6772 0.2580", "N": "0.0031 0.9995 0.1793; 0.1671 0.2222 0.1771; 0.9944 0.1709 0.4297; 0.1435 0.4176 0.4502; 0.9998 0.0093 0.6822; 0.1443 0.2568 0.6806; 0.9990 0.1754 0.9304; 0.1827 0.4019 0.9357; 0.9895 0.5196 0.1834; 0.1542 0.7616 0.2341; 0.9762 0.6535 0.4450; 0.1505 0.9404 0.4362; 0.9982 0.4992 0.7010; 0.1484 0.7560 0.6955; 0.9826 0.6630 0.9177; 0.1509 0.9291 0.9263; 0.3423 0.0016 0.2319; 0.5100 0.2404 0.2187; 0.3303 0.2034 0.4392; 0.5386 0.4111 0.4317; 0.3319 0.9749 0.6836; 0.5153 0.2353 0.6675; 0.3309 0.1646 0.9457; 0.4860 0.4298 0.9468; 0.3441 0.4769 0.1940; 0.5205 0.7812 0.1632; 0.3599 0.6740 0.4345; 0.5352 0.9040 0.4330; 0.3227 0.4958 0.6959; 0.5147 0.7517 0.6786; 0.3187 0.6654 0.9881; 0.4999 0.8982 0.9146; 0.6808 0.0019 0.2051; 0.8349 0.2317 0.1713; 0.6781 0.1604 0.4407; 0.8378 0.4110 0.4589; 0.6727 0.9973 0.6811; 0.8335 0.2490 0.6843; 0.6723 0.1713 0.9134; 0.7970 0.4043 0.9242; 0.6488 0.5013 0.1727; 0.8575 0.7645 0.1862; 0.6772 0.6652 0.4583; 0.8446 0.9152 0.4407; 0.6893 0.5108 0.6799; 0.8336 0.7574 0.6908; 0.6325 0.6521 0.9147; 0.8502 0.9294 0.9187"}}, "run_times": ["one phase's search with PET-MAD, and its r²SCAN+rVV10 relaxations in our DFT code (96 atoms): 201 s on 4 vCPUs (AMD EPYC).", "one phase's search with PET-MAD, and its r²SCAN+rVV10 relaxations in our DFT code (96 atoms): 144 s on 8 vCPUs (AMD EPYC).", "one phase's r²SCAN+rVV10 relaxations in our DFT code as a clamped film, with starts and steps from PET-MAD (96 atoms): 246 s on 8 vCPUs (Intel Xeon).", "one route's r²SCAN+rVV10 relaxations and elastic bands in our DFT code, with starts and steps from PET-MAD (96 atoms): 2,646 s on 8 vCPUs (Intel Xeon).", "r²SCAN+rVV10 single points in our DFT code, with a search for lower electronic states and Bader charges (96 atoms): 1,021 s on 8 vCPUs (Intel Xeon).", "the phases, bands and saddle relaxed again in r²SCAN, in our DFT code, with steps from PET-MAD (96 atoms): 2,248 s on 8 vCPUs (Intel Xeon).", "r²SCAN single points in our DFT code, with a search for lower electronic states (96 atoms): 503 s on 8 vCPUs (Intel Xeon).", "the phases, bands and saddle relaxed again in PBEsol, in our DFT code, with steps from PET-MAD (96 atoms): 463 s on 8 vCPUs (AMD EPYC).", "PBEsol single points in our DFT code, with a search for lower electronic states (96 atoms): 147 s on 8 vCPUs (Intel Xeon).", "the phases, bands and saddle relaxed again in LDA, in our DFT code, with steps from PET-MAD (96 atoms): 572 s on 8 vCPUs (AMD EPYC).", "LDA single points in our DFT code, with a search for lower electronic states (96 atoms): 137 s on 8 vCPUs (Intel Xeon).", "HSE06 single points in our DFT code, with a search for lower electronic states (96 atoms): 1,390 s on 16 vCPUs (Intel Xeon)."]}